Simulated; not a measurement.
{"formula": "GeB4O7", "space_group": "Pmn2_1", "property": "Raman spectrum", "method": {"name": "harmonic modes at Γ, from force constants, Born charges and Raman tensors by perturbation theory in r²SCAN, with Placzek's formula for a powder's areas at 532 nm and 300 K, off resonance", "program": "The DFT code, with our own scripts for the modes, their symmetries and their areas", "known_error": "In our tests on 40 insulators, half of 110 measured Raman lines were met within 1.4%, and nine in ten within 7%; the line of largest area was the one that is measured strongest in 8 of 10 crystals (whose spectra we took from memory), and no efficiency was set against a measured one."}, "notes": ["Strongest means of largest area. Widths aren't calculated, and a narrow line may stand taller.", "Only a few kinds of bond are examined in naming a mode's motion, so it may also stretch others.", "Stability away from Γ wasn't calculated.", "The remaining notes are on the crystal's structure and ground state.", "The gap in r²SCAN is typically 20 to 30% too narrow, by our tests."], "values": {"lines_allowed_by_symmetry": 69, "strongest_line_cm-1": 202, "strongest_line_percent_of_area": 25, "strongest_line_efficiency_1e-9_per_cm_per_sr": 66, "total_efficiency_1e-9_per_cm_per_sr": 260, "lines": [{"frequency_cm-1": 111, "symmetry": "A1", "area_percent_of_strongest": 13, "kinetic_energy_and_motion": "Ge 98%"}, {"frequency_cm-1": 139, "symmetry": "A2", "area_percent_of_strongest": 3, "kinetic_energy_and_motion": "O 44%, Ge 39%, B 17%"}, {"frequency_cm-1": 144, "symmetry": "B2", "area_percent_of_strongest": 51, "kinetic_energy_and_motion": "Ge 66%, O 25%"}, {"frequency_cm-1": 149, "symmetry": "B2", "area_percent_of_strongest": 13, "kinetic_energy_and_motion": "Ge 88%"}, {"frequency_cm-1": 165, "symmetry": "B1", "area_percent_of_strongest": 18, "kinetic_energy_and_motion": "O 69%, B 26%"}, {"frequency_cm-1": 179, "symmetry": "B1", "area_percent_of_strongest": 53, "kinetic_energy_and_motion": "Ge 61%, O 31%"}, {"frequency_cm-1": 202, "symmetry": "A1", "area_percent_of_strongest": 100, "kinetic_energy_and_motion": "Ge 65%, O 26%"}, {"frequency_cm-1": 212, "symmetry": "A2", "area_percent_of_strongest": 6, "kinetic_energy_and_motion": "Ge 54%, O 34%"}, {"frequency_cm-1": 247, "symmetry": "A1", "area_percent_of_strongest": 31, "kinetic_energy_and_motion": "O 94%"}, {"frequency_cm-1": 258, "symmetry": "B2", "area_percent_of_strongest": 6, "kinetic_energy_and_motion": "O 96%"}, {"frequency_cm-1": 270, "symmetry": "A2", "area_percent_of_strongest": "<1", "kinetic_energy_and_motion": "O 88%"}, {"frequency_cm-1": 286, "symmetry": "B2", "area_percent_of_strongest": 1, "kinetic_energy_and_motion": "O 80%, B 19%"}, {"frequency_cm-1": 286, "symmetry": "B1", "area_percent_of_strongest": "<1", "kinetic_energy_and_motion": "O 96%"}, {"frequency_cm-1": 301, "symmetry": "A1", "area_percent_of_strongest": 15, "kinetic_energy_and_motion": "O 85%"}, {"frequency_cm-1": 324, "symmetry": "A2", "area_percent_of_strongest": "<1", "kinetic_energy_and_motion": "O 90%"}, {"frequency_cm-1": 327, "symmetry": "B2", "area_percent_of_strongest": 1, "kinetic_energy_and_motion": "O 72%, B 18%"}, {"frequency_cm-1": 367, "symmetry": "A1", "area_percent_of_strongest": 9, "kinetic_energy_and_motion": "O 92%"}, {"frequency_cm-1": 403, "symmetry": "A2", "area_percent_of_strongest": 2, "kinetic_energy_and_motion": "O 90%"}, {"frequency_cm-1": 430, "symmetry": "B1", "area_percent_of_strongest": "<1", "kinetic_energy_and_motion": "O 76%, B 24%"}, {"frequency_cm-1": 438, "symmetry": "A1", "area_percent_of_strongest": 12, "kinetic_energy_and_motion": "O 95%"}, {"frequency_cm-1": 461, "symmetry": "B2", "area_percent_of_strongest": "<1", "kinetic_energy_and_motion": "O 87%"}, {"frequency_cm-1": 486, "symmetry": "B1", "area_percent_of_strongest": 5, "kinetic_energy_and_motion": "O 95%"}, {"frequency_cm-1": 490, "symmetry": "A2", "area_percent_of_strongest": "<1", "kinetic_energy_and_motion": "O 55%, B 45%"}, {"frequency_cm-1": 493, "symmetry": "B2", "area_percent_of_strongest": "<1", "kinetic_energy_and_motion": "O 95%"}, {"frequency_cm-1": 505, "symmetry": "A1", "area_percent_of_strongest": 1, "kinetic_energy_and_motion": "O 81%, B 19%"}, {"frequency_cm-1": 533, "symmetry": "A2", "area_percent_of_strongest": 3, "kinetic_energy_and_motion": "O 71%, B 29%"}, {"frequency_cm-1": 557, "symmetry": "B2", "area_percent_of_strongest": "<1", "kinetic_energy_and_motion": "O 92%"}, {"frequency_cm-1": 560, "symmetry": "A1", "area_percent_of_strongest": 3, "kinetic_energy_and_motion": "O 79%, B 21%"}, {"frequency_cm-1": 611, "symmetry": "A2", "area_percent_of_strongest": "<1", "kinetic_energy_and_motion": "O 66%, B 34%"}, {"frequency_cm-1": 622, "symmetry": "B1", "area_percent_of_strongest": 2, "kinetic_energy_and_motion": "O 76%, B 23%"}, {"frequency_cm-1": 627, "symmetry": "B1", "area_percent_of_strongest": "<1", "kinetic_energy_and_motion": "B 55%, O 45%"}, {"frequency_cm-1": 636, "symmetry": "A1", "area_percent_of_strongest": 3, "kinetic_energy_and_motion": "O 67%, B 32%"}, {"frequency_cm-1": 639, "symmetry": "B2", "area_percent_of_strongest": 2, "kinetic_energy_and_motion": "O 89%"}, {"frequency_cm-1": 650, "symmetry": "A2", "area_percent_of_strongest": "<1", "kinetic_energy_and_motion": "B 60%, O 40%; stretches B–O"}, {"frequency_cm-1": 655, "symmetry": "A1", "area_percent_of_strongest": 6, "kinetic_energy_and_motion": "O 62%, B 38%"}, {"frequency_cm-1": 672, "symmetry": "B1", "area_percent_of_strongest": 3, "kinetic_energy_and_motion": "O 73%, B 27%"}, {"frequency_cm-1": 721, "symmetry": "A1", "area_percent_of_strongest": 2, "kinetic_energy_and_motion": "B 59%, O 41%; stretches B–O"}, {"frequency_cm-1": 726, "symmetry": "B2", "area_percent_of_strongest": "<1", "kinetic_energy_and_motion": "B 53%, O 47%"}, {"frequency_cm-1": 735, "symmetry": "A2", "area_percent_of_strongest": "<1", "kinetic_energy_and_motion": "O 51%, B 49%; stretches B–O"}, {"frequency_cm-1": 744, "symmetry": "A1", "area_percent_of_strongest": "<1", "kinetic_energy_and_motion": "O 58%, B 42%; stretches B–O"}, {"frequency_cm-1": 756, "symmetry": "A2", "area_percent_of_strongest": "<1", "kinetic_energy_and_motion": "O 79%, B 21%"}, {"frequency_cm-1": 789, "symmetry": "B1", "area_percent_of_strongest": "<1", "kinetic_energy_and_motion": "O 59%, B 40%; stretches B–O"}, {"frequency_cm-1": 795, "symmetry": "B1", "area_percent_of_strongest": "<1", "kinetic_energy_and_motion": "O 63%, B 37%; stretches B–O"}, {"frequency_cm-1": 797, "symmetry": "B2", "area_percent_of_strongest": "<1", "kinetic_energy_and_motion": "O 54%, B 46%; stretches B–O"}, {"frequency_cm-1": 810, "symmetry": "A2", "area_percent_of_strongest": "<1", "kinetic_energy_and_motion": "O 81%, B 19%; stretches B–O"}, {"frequency_cm-1": 819, "symmetry": "A1", "area_percent_of_strongest": "<1", "kinetic_energy_and_motion": "O 86%"}, {"frequency_cm-1": 822, "symmetry": "B2", "area_percent_of_strongest": "<1", "kinetic_energy_and_motion": "O 83%, B 17%; stretches B–O"}, {"frequency_cm-1": 862, "symmetry": "B2", "area_percent_of_strongest": "<1", "kinetic_energy_and_motion": "O 73%, B 27%; stretches B–O"}, {"frequency_cm-1": 865, "symmetry": "B1", "area_percent_of_strongest": 2, "kinetic_energy_and_motion": "B 51%, O 49%; stretches B–O"}, {"frequency_cm-1": 869, "symmetry": "A1", "area_percent_of_strongest": 4, "kinetic_energy_and_motion": "O 62%, B 38%"}, {"frequency_cm-1": 885, "symmetry": "B1", "area_percent_of_strongest": "<1", "kinetic_energy_and_motion": "O 68%, B 32%; stretches B–O"}, {"frequency_cm-1": 924, "symmetry": "A2", "area_percent_of_strongest": "<1", "kinetic_energy_and_motion": "O 54%, B 46%; stretches B–O"}, {"frequency_cm-1": 933, "symmetry": "B1", "area_percent_of_strongest": "<1", "kinetic_energy_and_motion": "B 56%, O 44%; stretches B–O"}, {"frequency_cm-1": 945, "symmetry": "A2", "area_percent_of_strongest": "<1", "kinetic_energy_and_motion": "B 64%, O 36%; stretches B–O"}, {"frequency_cm-1": 949, "symmetry": "B2", "area_percent_of_strongest": "<1", "kinetic_energy_and_motion": "B 65%, O 35%; stretches B–O"}, {"frequency_cm-1": 952, "symmetry": "B2", "area_percent_of_strongest": "<1", "kinetic_energy_and_motion": "B 80%, O 20%; stretches B–O"}, {"frequency_cm-1": 979, "symmetry": "A1", "area_percent_of_strongest": "<1", "kinetic_energy_and_motion": "B 63%, O 37%; stretches B–O"}, {"frequency_cm-1": 986, "symmetry": "A1", "area_percent_of_strongest": "<1", "kinetic_energy_and_motion": "B 82%, O 18%; stretches B–O"}, {"frequency_cm-1": 998, "symmetry": "B1", "area_percent_of_strongest": "<1", "kinetic_energy_and_motion": "B 64%, O 36%; stretches B–O"}, {"frequency_cm-1": 1018, "symmetry": "B2", "area_percent_of_strongest": "<1", "kinetic_energy_and_motion": "B 62%, O 38%; stretches B–O"}, {"frequency_cm-1": 1018, "symmetry": "A2", "area_percent_of_strongest": 1, "kinetic_energy_and_motion": "O 52%, B 47%; stretches B–O"}, {"frequency_cm-1": 1100, "symmetry": "A2", "area_percent_of_strongest": "<1", "kinetic_energy_and_motion": "B 81%, O 19%; stretches B–O"}, {"frequency_cm-1": 1110, "symmetry": "A1", "area_percent_of_strongest": 6, "kinetic_energy_and_motion": "B 86%; stretches B–O"}, {"frequency_cm-1": 1126, "symmetry": "B1", "area_percent_of_strongest": 4, "kinetic_energy_and_motion": "B 72%, O 28%; stretches B–O"}, {"frequency_cm-1": 1136, "symmetry": "B2", "area_percent_of_strongest": 6, "kinetic_energy_and_motion": "B 78%, O 22%; stretches B–O"}, {"frequency_cm-1": 1194, "symmetry": "A2", "area_percent_of_strongest": "<1", "kinetic_energy_and_motion": "O 51%, B 49%; stretches B–O"}, {"frequency_cm-1": 1205, "symmetry": "A1", "area_percent_of_strongest": 1, "kinetic_energy_and_motion": "O 53%, B 47%; stretches B–O"}, {"frequency_cm-1": 1224, "symmetry": "B1", "area_percent_of_strongest": "<1", "kinetic_energy_and_motion": "B 57%, O 42%; stretches B–O"}, {"frequency_cm-1": 1354, "symmetry": "B2", "area_percent_of_strongest": "<1", "kinetic_energy_and_motion": "B 64%, O 36%; stretches B–O"}], "optical_modes_by_where_symmetry_allows_them": {"Raman": "17A2", "Raman and infrared": "18A1 + 16B1 + 18B2"}, "mean_electronic_permittivity": 3.52}, "structure": {"cell": {"a": 10.705, "b": 4.404, "c": 4.212}, "sites": [["Ge", "2a", 0, 0.1745, 0], ["B", "4b", 0.1227, 0.6724, 0.3801], ["B", "4b", 0.2496, 0.8264, 0.8468], ["O", "2a", 0, 0.7861, 0.2727], ["O", "4b", 0.135, 0.3509, 0.2941], ["O", "4b", 0.1413, 0.7128, 0.7086], ["O", "4b", 0.2215, 0.8655, 0.2027]], "relaxed_in": "r²SCAN", "starting_structure": "a calculated one from the Alexandria database"}, "ground_state": {"method": "r²SCAN", "program": "dft", "energy_above_hull_meV_per_atom": 33, "magnetic_order": "none"}, "notes_on_the_results": {"notes": ["In the vibration at 202 cm⁻¹, with the largest move of an atom taken as 0.1 Å, the first-order changes of length include +0.06 to +0.08 Å for Ge–O (2.06 Å long).", "Polar modes are given at their transverse frequencies, with only the Raman area that is scattered within about 15 cm⁻¹ of those. Their longitudinal and oblique waves scatter at other frequencies, up to 1361 cm⁻¹, and are left out of the lines, the total and the shares."]}, "run_times": {"this_property": ["r²SCAN DFPT Γ-point phonons, permittivity and Born charges with their ground state (24 atoms, 60 k-points, further k-points of its own for the field's response): 32 s on 16 vCPUs (AMD EPYC).", "r²SCAN DFPT Raman tensors and χ⁽²⁾ with their ground state (24 atoms, 32 k-points, 50-point k-mesh for the density and further k-points of its own for the field's response): 75 s on 16 vCPUs (Intel Xeon).", "Together these used 29 vCPU-minutes."]}}